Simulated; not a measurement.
{"subject": "Diffusion of one Cu adatom on Ru(0001) with Ti in a quarter of its top layer", "series": ["Adatoms on Ru(0001) with Ti in a quarter of its top layer, in which the adatom changes", "Cu adatoms on Ru(0001), with a solute in a quarter of its top layer, in which the solute changes"], "substrate": "The cell has Ru₆₀Ti₄ and one adatom, in 10.79 × 10.79 Å at 60°, and is 21.9 Å high. It was cut from the hcp crystal (a = 2.697 Å in r²SCAN+rVV10, and r²SCAN+rVV10's c/a of 1.577), with close-packed rows along x, and its lowest 32 atoms are held. The added element's arrangement is a chosen model, p(2×2), and wasn't compared with others, such as mixed, clustered or misfitted ones. The clean slab was relaxed in each semilocal method, also from one random shake, which found nothing lower by over 0.02 eV. No other reconstruction was tried, whatever the real face does.", "method": {"r²SCAN+rVV10": "Plane-wave PAW in the DFT code, with a cutoff of 450 eV (the middle of a smooth one), 3 × 3 k-points centred on Γ, Gaussian smearing of 0.15 eV extrapolated to zero, and a dipole correction. Sites and saddles were run without spin, unless a test of each found a lower magnetic state. Each site and saddle is converged to 0.03 eV/Å on DFT's own forces, and each saddle's DFT curvature along its path is negative or nearly zero, unless a doubt says otherwise. Forces had an SCF tolerance of 1e-6 eV an atom, which is looser than the default. Each energy had the default, and the program's search for lower electronic states.", "PBEsol": "Converged in the same way at its own lattice constant (-0.2%), with a cutoff of 420 eV. Its points began at r²SCAN+rVV10's, and it had no search of its own for other sites or paths.", "RPBE": "Converged in the same way at its own lattice constant (+1.4%), with a cutoff of 420 eV. Its points began at r²SCAN+rVV10's, and it had no search of its own for other sites or paths.", "search": "The learned potential PET-MAD-S v1.6.0, corrected to this case's 14 r²SCAN+rVV10 points, proposed the structures. From 9 unlike places it found 2 sites and traced 1 path between sites, and 5 exchanges with one surface atom, of which DFT followed the lowest if it came within about 0.6 eV of the hops. Every energy here is DFT's, but which sites a saddle joins, and the stability of each point in other directions, rest on that corrected potential. An exchange that DFT didn't follow can still end far below the adatom's lowest site.", "left_out": "The energies have no zero-point or thermal part, and no spin–orbit coupling. The cell is neutral, and the surface has no defects but those named."}, "known_errors": ["No measurement on a strained, capped, alloyed or partly covered metal was compared. Against 87 measured barriers on flat faces, mostly of metals, r²SCAN+rVV10's median error is 26% (0.08 eV), more often too high than too low, which misses our mark of 20%. Between cases that share an adatom or a substrate and differ by over 0.1 eV, it has the right order in 169 of 186 pairs, with a mean error of 47% of the mean difference. The measurements have errors too, and those of different laboratories sometimes differ severalfold. On the 67 that all three have, the median errors are 25% in r²SCAN+rVV10, 26% in PBEsol and 19% in RPBE.", "Against 26 measured adsorption energies of metal atoms, nearly all on metals, r²SCAN+rVV10's median error is 26% (0.53 eV; always guessing the measured median gives 15%), and it binds too strongly in 21. That misses our mark of 10%.", "A harder search from other starts, begun on another potential, was made for 24 random cases of this sort. It changed none of 31 barriers by over 0.03 eV, and 2 more had a value in only one of the searches. Rearranged structures are only met by chance, and it met one over 0.1 eV below the usual search's lowest in 1 of those cases. In one its lowest site was 1.6 eV (20%) higher.", "In 15 random cases on flat metals, two more layers with a finer k-mesh and more vacuum changed barriers by a mean of 0.01 eV (2% of their mean size) and at most 0.03 eV, and adsorption energies by a mean of 0.04 eV (1% or less of their mean size) and at most 0.14 eV. In 1 case the larger cell gave no barrier. In one more the two cells' lowest sites were unlike structures, 2.8 eV apart.", "In 11 random cases on flat metals, a wider cell changed barriers by a mean of 0.01 eV (3% of their mean size) and at most 0.07 eV, and adsorption energies by a mean of 0.04 eV (1% of their mean size) and at most 0.11 eV. In one more the two cells' lowest sites were unlike structures, 1.1 eV apart."], "meanings": "An adsorption energy is from the clean slab and the free atom, and is negative where the atom binds. A barrier for hopping is the highest saddle on the lowest route that was found from the adatom's lowest site to a copy of it, less that site's energy. A structure counts as rearranged, and not as a site, if an atom of the slab has left its place, or if the adatom lies over 2 Å below where it would touch the slab from above (by covalent radii).", "energies_eV": {"barrier for hopping, in the easiest direction": {"r²SCAN+rVV10": 0.417, "PBEsol": 0.424, "RPBE": 0.344}, "adsorption energy": {"r²SCAN+rVV10": -3.863, "PBEsol": -3.828, "RPBE": -3.0}}, "agreement_between_methods": ["The barrier for hopping spans 0.080 eV among these 3 methods, or 20% of their mean size.", "The adsorption energy spans 0.863 eV among these 3 methods, or 24% of their mean size.", "They agree on the sign of each energy that more than one of them gives."], "rates_per_second": {"about": "At 25, 100, 250 and 400 °C, for crossing one copy of that saddle from the site that its barrier counts from, by transition-state theory with no tunnelling or recrossing. Every method takes r²SCAN+rVV10's prefactors, which treat the adatom alone, on a held slab, as a quantum harmonic oscillator. The prefactors haven't been checked against measurements, and an error of 0.1 eV in a barrier changes a rate 49-fold at 25 °C and 5.6-fold at 400 °C.", "hopping, in the easiest direction": {"prefactor": "2.3e12, 2.3e12, 2.3e12, 2.3e12 (from vibrations of 2.5, 2.5 and 5.8 THz at the site, and 2.8 and 5.8 THz across the saddle)", "r²SCAN+rVV10": "2.1e5, 5.4e6, 2.2e8, 1.7e9", "PBEsol": "1.6e5, 4.3e6, 1.9e8, 1.5e9", "RPBE": "3.5e6, 5.2e7, 1.1e9, 6.1e9", "fastest_over_slowest": "23, 12, 5.9, 4"}}, "routes_in_r²SCAN+rVV10": {"barrier for hopping, in the easiest direction": "Routes of this height span the whole plane. On the corrected potential one of them has 2 moves, of 3.1 and 3.1 Å, and advances by (2.7, -4.7) Å."}, "sites_and_saddles_in_r²SCAN+rVV10": {"lowest site": {"place": "an hcp hollow (above an atom of the second layer)", "nearest_neighbours_A": "3 Ru at 2.50", "height_over_the_clean_slab's_outermost_atom_A": 1.81, "most_displaced_atom_of_the_slab": "Ti, by 0.04 Å", "adatom's_Bader_charge_e": -0.01, "adatom's_Hirshfeld_moment_muB": 0.0, "change_in_the_work_function_eV": -0.27, "atoms_around_the_adatom_A": "Cu 0.00 0.00 0.00; Ru 0.00 1.58 -1.94; Ru 1.37 -0.79 -1.94; Ru -1.37 -0.79 -1.94; Ti 2.66 1.54 -1.79; Ti -2.67 1.54 -1.79; Ti 0.00 -3.08 -1.79; Ru 0.00 0.00 -3.98"}, "saddle of the hop": {"energy_over_the_lowest_site_eV": 0.417, "place": "0.3 Å from a bridge", "nearest_neighbours_A": "1 Ru at 2.37, 1 Ti at 2.55", "height_over_the_clean_slab's_outermost_atom_A": 1.9, "most_displaced_atom_of_the_slab": "Ti, by 0.08 Å", "adatom's_Bader_charge_e": -0.11, "adatom's_Hirshfeld_moment_muB": 0.0, "change_in_the_work_function_eV": -0.29, "adatom's_rough_share_of_the_motion_along_the_path": 0.99, "atoms_around_the_adatom_A": "Cu 0.00 0.00 0.00; Ru 0.60 0.97 -2.08; Ti -0.81 -1.47 -1.92; Ru -2.08 0.92 -1.99; Ru 1.88 -1.39 -2.00; Ru -0.78 3.28 -2.03; Ru 3.30 0.95 -2.03"}, "other site 1": {"energy_over_the_lowest_site_eV": 0.015, "place": "an fcc hollow (above no atom of the second layer)", "nearest_neighbours_A": "3 Ru at 2.51", "height_over_the_clean_slab's_outermost_atom_A": 1.82, "most_displaced_atom_of_the_slab": "Ti, by 0.06 Å", "adatom's_Bader_charge_e": -0.02, "adatom's_Hirshfeld_moment_muB": 0.0, "change_in_the_work_function_eV": -0.25, "atoms_around_the_adatom_A": "Cu 0.00 0.00 0.00; Ru 0.00 -1.60 -1.94; Ru -1.38 0.80 -1.94; Ru 1.38 0.80 -1.94; Ti -2.65 -1.53 -1.80; Ti 0.00 3.06 -1.80; Ti 2.65 -1.53 -1.80"}}, "clean_surface": {"work_function_eV": {"r²SCAN+rVV10": 4.91, "PBEsol": 4.88, "RPBE": 4.56}, "top_layer's_d_band_centre_from_the_Fermi_level_eV": {"r²SCAN+rVV10": {"Ru": -1.41, "Ti": 1.0}}}, "free_atom": {"moment_muB": {"r²SCAN+rVV10": 1.0, "PBEsol": 1.0, "RPBE": 1.0}}, "run_times": ["r²SCAN+rVV10 relaxation of a bulk metal in the DFT code (2 atoms): 12 s on 8 vCPUs (AMD EPYC).", "r²SCAN+rVV10 relaxation of a clean slab (64 atoms): 421 s on 16 vCPUs (AMD EPYC).", "search for sites and paths on the learned potential PET-MAD-S v1.6.0 (65 atoms): 319 s on 8 vCPUs (Intel Xeon).", "r²SCAN+rVV10 single points that steer the search in the DFT code, 2 runs (65 atoms): 108 to 194 s each on 16 vCPUs (Intel Xeon 6975P-C).", "search for sites and paths on the learned potential PET-MAD-S v1.6.0, corrected to the DFT points so far, 2 runs (65 atoms): 141 to 293 s each on 8 vCPUs (AMD EPYC).", "r²SCAN+rVV10 points that settle a minimum, and its search for lower states, in the DFT code, 2 runs (65 atoms): 976 to 1,153 s each on 16 vCPUs (Intel Xeon).", "r²SCAN+rVV10 points that settle a saddle, and its search for lower states, in the DFT code (65 atoms): 552 s on 16 vCPUs (AMD EPYC).", "r²SCAN+rVV10 single point of a clean slab, with the search for lower states, in the DFT code (64 atoms): 713 s on 16 vCPUs (AMD EPYC).", "r²SCAN+rVV10 states of a free atom in the DFT code (1 atoms): 31 s on 8 vCPUs (AMD EPYC).", "r²SCAN+rVV10 single points for the adatom's vibrations in the DFT code, 2 runs (65 atoms): 211 to 402 s each on 16 vCPUs (AMD EPYC, AMD EPYC 9755).", "PBEsol relaxation of a bulk metal in the DFT code (2 atoms): 8 s on 8 vCPUs (AMD EPYC).", "PBEsol relaxation of a clean slab, 2 runs (64 atoms): 35 to 305 s each on 16 vCPUs (AMD EPYC).", "PBEsol single point of a clean slab, with the search for lower states, in the DFT code (64 atoms): 302 s on 16 vCPUs (AMD EPYC).", "PBEsol states of a free atom in the DFT code (1 atoms): 11 s on 8 vCPUs (AMD EPYC).", "PBEsol points that settle a minimum, and its search for lower states, in the DFT code, 2 runs (65 atoms): 322 to 433 s each on 16 vCPUs (AMD EPYC 9755).", "PBEsol points that settle a saddle, and its search for lower states, in the DFT code (65 atoms): 381 s on 16 vCPUs (Intel Xeon).", "RPBE relaxation of a bulk metal in the DFT code (2 atoms): 8 s on 8 vCPUs (AMD EPYC).", "RPBE relaxation of a clean slab, 2 runs (64 atoms): 36 to 313 s each on 16 vCPUs (AMD EPYC).", "RPBE single point of a clean slab, with the search for lower states, in the DFT code (64 atoms): 292 s on 16 vCPUs (AMD EPYC).", "RPBE states of a free atom in the DFT code (1 atoms): 11 s on 8 vCPUs (AMD EPYC).", "RPBE points that settle a minimum, and its search for lower states, in the DFT code, 2 runs (65 atoms): 267 to 282 s each on 16 vCPUs (AMD EPYC).", "RPBE points that settle a saddle, and its search for lower states, in the DFT code (65 atoms): 376 s on 16 vCPUs (Intel Xeon 6975P-C)."]}